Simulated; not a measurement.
{"series": "recombinative desorption, as the site changes (reaction: Cl* + H* → HCl(g); crystal: Ge₀.₈₇₅Sn₀.₁₂₅; face: (001)-2×1; cover of the other sites: none; strain: that of growth on Ge)", "what_changes": "the site", "about": "These values are gathered from the members' own records, and the series may have further members that aren't given here. A pair of members is compared in the methods that have both. The methods disagree on it if two put it in opposite orders, each by more than any stated margin, and it's otherwise too close to tell if one is within that margin. Signs are counted likewise. A percentage is null where the mean size is within the margin. Agreement between methods doesn't show that they're right.", "quantities": [{"quantity": "the barrier from the lowest earlier minimum on the surface to the saddle, in eV", "methods_and_checks": ["Plane-wave PAW DFT on slabs in the DFT code, with no zero-point terms. A learned potential proposed the structures, r²SCAN+rVV10 converged them, and any other method is a single point on those. This sort of step missed our check against measurements. Against 6 measured barriers to the desorption of H₂ from Si, Ge and diamond, and of HCl and HBr from Ge, with zero-point terms added and the lowest of our mechanisms for each, r²SCAN+rVV10 was off by 0.33 eV on average (15% of their mean size), and too high in 4. On the same structures the error was 0.34 eV (15%) in HSE06-D3(BJ), 0.43 eV (19%) in rev-vdW-DF2, 0.49 eV (21%) in RPBE. Of 8 differences over 0.3 eV between those cases, r²SCAN+rVV10 had the right sign in 8, and was off by 0.63 eV (39%) on average. Most of the references rest on desorption peaks with an assumed prefactor, and are uncertain by about 15%. The largest misses, on diamond, are each for one mechanism. RPBE has no dispersion term, so can put a state that dispersion binds, as it does a large adsorbed molecule, far too high. The methods' agreement is therefore also counted without it."], "members": [{"member": "at neighbouring atoms of two dimers in one row (Ge–Cl and Ge–H)", "note": "Its own record lists a doubt. Its saddle is very loose, or another motion's.", "r²SCAN+rVV10": 1.5, "HSE06-D3(BJ)": 1.41, "rev-vdW-DF2": 1.23, "RPBE": 1.21}, {"member": "at the two atoms of one dimer (Ge–Cl and Ge–H)", "r²SCAN+rVV10": 1.62, "HSE06-D3(BJ)": 1.61, "rev-vdW-DF2": 1.36, "RPBE": 1.4}], "agreement": {"margin": 0.03, "all methods but RPBE": {"on_each_member's_sign": {"agree": 2, "disagree": 0}, "on_each_pair's_order": {"agree": 1, "disagree": 0}}, "all methods": {"on_each_member's_sign": {"agree": 2, "disagree": 0}, "on_each_pair's_order": {"agree": 1, "disagree": 0}}, "HSE06-D3(BJ) against r²SCAN+rVV10": {"on_each_member's_sign": {"agree": 2, "disagree": 0}, "on_each_pair's_order": {"agree": 1, "disagree": 0}, "mean_difference": -0.05, "mean_absolute_difference_as_percent_of_the_mean_size": 3.2, "mean_absolute_difference_in_changes_between_members_as_percent_of_their_mean_size": 66.7}, "rev-vdW-DF2 against r²SCAN+rVV10": {"on_each_member's_sign": {"agree": 2, "disagree": 0}, "on_each_pair's_order": {"agree": 1, "disagree": 0}, "mean_difference": -0.265, "mean_absolute_difference_as_percent_of_the_mean_size": 17.0, "mean_absolute_difference_in_changes_between_members_as_percent_of_their_mean_size": 8.3}, "RPBE against r²SCAN+rVV10": {"on_each_member's_sign": {"agree": 2, "disagree": 0}, "on_each_pair's_order": {"agree": 1, "disagree": 0}, "mean_difference": -0.255, "mean_absolute_difference_as_percent_of_the_mean_size": 16.3, "mean_absolute_difference_in_changes_between_members_as_percent_of_their_mean_size": 58.3}}}, {"quantity": "the largest rise on the whole way from the reactants to the products, any desorption included, in eV", "methods_and_checks": ["Plane-wave PAW DFT on slabs in the DFT code, with no zero-point terms. A learned potential proposed the structures, r²SCAN+rVV10 converged them, and any other method is a single point on those. This sort of step missed our check against measurements. Against 6 measured barriers to the desorption of H₂ from Si, Ge and diamond, and of HCl and HBr from Ge, with zero-point terms added and the lowest of our mechanisms for each, r²SCAN+rVV10 was off by 0.33 eV on average (15% of their mean size), and too high in 4. On the same structures the error was 0.34 eV (15%) in HSE06-D3(BJ), 0.43 eV (19%) in rev-vdW-DF2, 0.49 eV (21%) in RPBE. Of 8 differences over 0.3 eV between those cases, r²SCAN+rVV10 had the right sign in 8, and was off by 0.63 eV (39%) on average. Most of the references rest on desorption peaks with an assumed prefactor, and are uncertain by about 15%. The largest misses, on diamond, are each for one mechanism. RPBE has no dispersion term, so can put a state that dispersion binds, as it does a large adsorbed molecule, far too high. The methods' agreement is therefore also counted without it."], "members": [{"member": "at neighbouring atoms of two dimers in one row (Ge–Cl and Ge–H)", "note": "Its own record lists a doubt.", "r²SCAN+rVV10": 1.81, "HSE06-D3(BJ)": 1.72, "rev-vdW-DF2": 1.47, "RPBE": 1.21}, {"member": "at the two atoms of one dimer (Ge–Cl and Ge–H)", "r²SCAN+rVV10": 1.89, "HSE06-D3(BJ)": 1.83, "rev-vdW-DF2": 1.52, "RPBE": 1.4}], "agreement": {"margin": 0.03, "all methods but RPBE": {"on_each_member's_sign": {"agree": 2, "disagree": 0}, "on_each_pair's_order": {"agree": 1, "disagree": 0}}, "all methods": {"on_each_member's_sign": {"agree": 2, "disagree": 0}, "on_each_pair's_order": {"agree": 1, "disagree": 0}}, "HSE06-D3(BJ) against r²SCAN+rVV10": {"on_each_member's_sign": {"agree": 2, "disagree": 0}, "on_each_pair's_order": {"agree": 1, "disagree": 0}, "mean_difference": -0.075, "mean_absolute_difference_as_percent_of_the_mean_size": 4.1, "mean_absolute_difference_in_changes_between_members_as_percent_of_their_mean_size": 37.5}, "rev-vdW-DF2 against r²SCAN+rVV10": {"on_each_member's_sign": {"agree": 2, "disagree": 0}, "on_each_pair's_order": {"agree": 1, "disagree": 0}, "mean_difference": -0.355, "mean_absolute_difference_as_percent_of_the_mean_size": 19.2, "mean_absolute_difference_in_changes_between_members_as_percent_of_their_mean_size": 37.5}, "RPBE against r²SCAN+rVV10": {"on_each_member's_sign": {"agree": 2, "disagree": 0}, "on_each_pair's_order": {"agree": 1, "disagree": 0}, "mean_difference": -0.545, "mean_absolute_difference_as_percent_of_the_mean_size": 29.5, "mean_absolute_difference_in_changes_between_members_as_percent_of_their_mean_size": 137.5}}}, {"quantity": "the reaction energy, in eV", "methods_and_checks": ["Plane-wave PAW DFT on slabs in the DFT code, with no zero-point terms. A learned potential proposed the structures, r²SCAN+rVV10 converged them, and any other method is a single point on those. This sort of step missed our check against measurements. Against 6 measured barriers to the desorption of H₂ from Si, Ge and diamond, and of HCl and HBr from Ge, with zero-point terms added and the lowest of our mechanisms for each, r²SCAN+rVV10 was off by 0.33 eV on average (15% of their mean size), and too high in 4. On the same structures the error was 0.34 eV (15%) in HSE06-D3(BJ), 0.43 eV (19%) in rev-vdW-DF2, 0.49 eV (21%) in RPBE. Of 8 differences over 0.3 eV between those cases, r²SCAN+rVV10 had the right sign in 8, and was off by 0.63 eV (39%) on average. Most of the references rest on desorption peaks with an assumed prefactor, and are uncertain by about 15%. The largest misses, on diamond, are each for one mechanism. RPBE has no dispersion term, so can put a state that dispersion binds, as it does a large adsorbed molecule, far too high. The methods' agreement is therefore also counted without it."], "members": [{"member": "at neighbouring atoms of two dimers in one row (Ge–Cl and Ge–H)", "note": "Its own record lists a doubt.", "r²SCAN+rVV10": 1.81, "HSE06-D3(BJ)": 1.72, "rev-vdW-DF2": 1.47, "RPBE": 1.16}, {"member": "at the two atoms of one dimer (Ge–Cl and Ge–H)", "r²SCAN+rVV10": 1.89, "HSE06-D3(BJ)": 1.83, "rev-vdW-DF2": 1.52, "RPBE": 1.23}], "agreement": {"margin": 0.03, "all methods but RPBE": {"on_each_member's_sign": {"agree": 2, "disagree": 0}, "on_each_pair's_order": {"agree": 1, "disagree": 0}}, "all methods": {"on_each_member's_sign": {"agree": 2, "disagree": 0}, "on_each_pair's_order": {"agree": 1, "disagree": 0}}, "HSE06-D3(BJ) against r²SCAN+rVV10": {"on_each_member's_sign": {"agree": 2, "disagree": 0}, "on_each_pair's_order": {"agree": 1, "disagree": 0}, "mean_difference": -0.075, "mean_absolute_difference_as_percent_of_the_mean_size": 4.1, "mean_absolute_difference_in_changes_between_members_as_percent_of_their_mean_size": 37.5}, "rev-vdW-DF2 against r²SCAN+rVV10": {"on_each_member's_sign": {"agree": 2, "disagree": 0}, "on_each_pair's_order": {"agree": 1, "disagree": 0}, "mean_difference": -0.355, "mean_absolute_difference_as_percent_of_the_mean_size": 19.2, "mean_absolute_difference_in_changes_between_members_as_percent_of_their_mean_size": 37.5}, "RPBE against r²SCAN+rVV10": {"on_each_member's_sign": {"agree": 2, "disagree": 0}, "on_each_pair's_order": {"agree": 1, "disagree": 0}, "mean_difference": -0.655, "mean_absolute_difference_as_percent_of_the_mean_size": 35.4, "mean_absolute_difference_in_changes_between_members_as_percent_of_their_mean_size": 12.5}}}]}